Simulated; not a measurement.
{"formula": "Bi3O4Cl", "space_group": "C2/c", "property": "relaxed structure and ground state", "method": {"name": "revPBE", "program": "dft", "in_general": "The crystal is relaxed with density functional theory in a plane-wave PAW code, using revPBE, a GGA functional, with spin. DFT starts from a learned potential's guess (PET-MAD or PET-OMat) where that lies near the starting structure, and from the starting structure too where the guess goes far. A few collinear magnetic orders are tried wherever a moment survives, and the relaxation keeps the starting symmetry unless such an order lowers it. All this is at 0 K, for perfectly ordered crystals, without zero-point energy, spin–orbit coupling, a Hubbard U or long-range dispersion forces.", "caveats": ["Spin–orbit coupling, which is left out, may narrow this gap. In our tests on 266 insulators with bismuth, pooled over methods from PBE and r²SCAN to hybrids and G₀W₀, it took 0.45 eV off the gap in the median, and up to 1.7."]}, "values": {"volume_Å3_per_atom": 21.07, "density_g_per_cm3": 7.16, "formation_energy_eV_per_atom": -1.118, "band_gap_eV": 2.63, "least_direct_gap_eV": 2.65, "magnetic_order": "none"}, "structure": {"cell": {"a": 20.207, "b": 5.882, "c": 5.935, "beta": 107.11}, "sites": [["Bi", "4e", 0, 0.6884, 0.25], ["Bi", "8f", 0.1428, 0.1943, 0.4588], ["O", "8f", 0.0638, 0.4266, 0.4867], ["O", "8f", 0.0912, 0.0382, 0.1265], ["Cl", "4c", 0.25, 0.25, 0]], "relaxed_in": "revPBE", "starting_structure": "a measured one from the Crystallography Open Database", "before_relaxation": {"space_group": "C2/c", "cell": {"a": 19.281, "b": 5.648, "c": 5.695, "beta": 105.65}, "sites": [["Bi", "4e", 0, 0.7075, 0.25], ["Bi", "8f", 0.1466, 0.2078, 0.4332], ["O", "8f", 0.0651, 0.4337, 0.4794], ["O", "8f", 0.0931, 0.0381, 0.1074], ["Cl", "4c", 0.25, 0.25, 0]]}}, "measured": ["Measured at an unlisted temperature: a = 19.281 Å, b = 5.648 Å, c = 5.695 Å and β = 105.65° (Zeitschrift für Kristallographie - New Crystal Structures 213, 695, 1998; COD 8101670). The relaxed volume is 12.9% larger. In the measured cell, the relaxed fractional coordinates put every atom within 0.20 Å of its measured place."], "notes_on_the_results": {"notes": ["Relaxed Bi₃O₄Cl: space group C2/c, 16 atoms in the primitive cell, 21.07 Å³ per atom, 7.16 g/cm³", "Neighbours: Bi1 has 8 O (4 at 2.22 to 2.40 and 4 at 2.92 to 2.99 Å). Bi2 has 3 O (2 at 2.14 and 1 at 2.15 Å), 4 Cl (2 at 3.32 to 3.36 and 2 at 3.89 to 3.96 Å) and 3 Bi (2 at 3.75 and 1 at 3.84 Å) [1 more O at 3.57 Å]. O1 has 3 Bi (1 at 2.14, 1 at 2.22 and 1 at 2.40 Å). O2 has 4 Bi (2 at 2.14 to 2.15 and 2 at 2.92 to 2.99 Å, the nearest two 122° apart). Cl has 8 Bi (4 at 3.32 to 3.36 and 4 at 3.89 to 3.96 Å). The shortest Bi–Bi distance is 3.70 Å.", "Formation energy: −1.118 eV per atom, from rhombohedral Bi (space group R-3m), O₂ molecules and Cl₂ molecules.", "Magnetism: no moments survive from a start with parallel spins.", "Band gap (revPBE): 2.63 eV, indirect, from the zone-boundary point k = (0.5, 0.5, 0) to the zone-boundary point k = (1, 0, 0). The least direct gap is 2.65 eV, at the zone-boundary point k = (1, 0, 0). Spin–orbit coupling, which is left out, may narrow this gap. In our tests on 266 insulators with bismuth, pooled over methods from PBE and r²SCAN to hybrids and G₀W₀, it took 0.45 eV off the gap in the median, and up to 1.7. Here k is in the reciprocal axes of the conventional cell."]}, "run_times": {"this_calculation": ["revPBE single point (16 atoms, 36 k-points, spin-polarised): 14 s on 4 vCPUs (AMD EPYC).", "revPBE relaxation (16 atoms, 36 k-points, 9 steps): 14 s on 4 vCPUs (AMD EPYC).", "revPBE relaxation (16 atoms, 128 k-points, 2 steps): 7 s on 16 vCPUs (AMD EPYC).", "revPBE single point with band energies (16 atoms, 32 k-points, bands at 79 k-points): 13 s on 16 vCPUs (AMD EPYC).", "revPBE single point with band energies, 2 runs (16 atoms, 32 k-points): 7 s (bands at 15 k-points) and 9 s (bands at 40 k-points) on 4 vCPUs (AMD EPYC).", "Together these used 8.3 vCPU-minutes."]}}